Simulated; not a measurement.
{"formula": "CrAmO3", "space_group": "Pnma", "property": "magnetic ground state among collinear orders", "method": {"name": "r²SCAN+U (U = 1 eV on Cr)", "program": "dft", "known_error": "On oxides and halides with a U in our tests, it told rightly whether a magnet has a net moment or is an antiferromagnet in 158 of 184, missed measured ordered moments by 0.3 μB on average, and gave an order to 10 of 11 that really have none."}, "notes": ["The moments are spins alone, and a site's is that within a sphere whose radius is about 0.4 of its atom's shortest bond.", "A label such as O2 counts that element's sites, in the structure's order.", "The values with spin–orbit coupling rest on a further run, with no atom moved and the spins started along c. All the others leave it out.", "Nearly all the compounds of Am from which the hull is built are copies of like elements' compounds, so a missing competing phase is likelier than usual.", "A partly filled 5f shell has several states in r²SCAN, and a calculation can end in one that is up to 0.1 eV per atom above the lowest, with another gap and another ranking of the magnetic orders. In our tests against measurement, r²SCAN bound trivalent americium too weakly, by about 0.8 eV for each Am atom, and tetravalent by 0.4. So it can make americium divalent where it really isn't.", "The moments on americium are the spins alone, without the orbital moment. In trivalent americium, the usual kind, the orbital moment cancels the spin, so americium may really have no moment.", "The fillings of the 5f orbitals in these states weren't compared, so some of the difference between them may not be a coupling of the spins.", "r²SCAN puts the filled 5f levels of americium too high and the empty ones too low, so the real gap may be much wider than r²SCAN's, as it was by 1.5 to 2 eV in our tests of three dioxides."], "caution": "Some of these results are doubtful; see the notes after them.", "values": {"magnetic_order": "ferrimagnetic", "kind_of_order_is_decided_in_this_method": true, "net_moment_μB_per_formula_unit": 6.0, "magnetisation_T": 1.22, "site_moments_μB": {"Cr": [2.37, -2.37], "Am": 5.45, "O2": -0.03}, "with_spin_orbit": {"sizes_of_spin_moments_μB": {"Cr": 2.36, "Am": 5.26}, "net_spin_moment_μB_per_formula_unit": 5.83}, "without_it_on_the_same_k_points": {"sizes_of_spin_moments_μB": {"Cr": 2.36, "Am": 5.45}, "net_spin_moment_μB_per_formula_unit": 6.0}, "list_of_orders": [{"order": "the ground state's order (spins opposed in half of the Am–Cr pairs at 3.20 Å, none of the Am–Am pairs at 3.85 Å, all of the Cr–Cr pairs at 3.85 Å, all at 3.88 Å and none of the Am–Am pairs at 5.30 Å)", "energy_meV_per_magnetic_atom": -40}, {"order": "spins opposed in half of the Am–Cr pairs at 3.20 Å, all of the Am–Am pairs at 3.85 Å, all of the Cr–Cr pairs at 3.85 Å, all at 3.88 Å and none of the Am–Am pairs at 5.30 Å", "energy_meV_per_magnetic_atom": -37}, {"order": "spins opposed in half of the Am–Cr pairs at 3.20 Å, half of the Am–Am pairs at 3.85 Å, all of the Cr–Cr pairs at 3.85 Å, all at 3.88 Å and half of the Am–Am pairs at 5.30 Å", "energy_meV_per_magnetic_atom": -36}, {"order": "Am opposed to Cr (spins opposed in all of the Am–Cr pairs at 3.20 Å, none of the Am–Am pairs at 3.85 Å, none of the Cr–Cr pairs at 3.85 Å, none at 3.88 Å and none of the Am–Am pairs at 5.30 Å)", "energy_meV_per_magnetic_atom": -31}, {"order": "parallel spins", "energy_meV_per_magnetic_atom": 0}]}, "structure": {"cell": {"a": 5.451, "b": 7.746, "c": 5.413}, "sites": [["Cr", "4a", 0, 0, 0], ["Am", "4c", 0.035, 0.25, 0.4986], ["O", "4c", 0.4841, 0.25, 0.5674], ["O", "8d", 0.1948, 0.5321, 0.6945]], "relaxed_in": "r²SCAN+U (U = 1 eV on Cr)", "starting_structure": "a guess, made by putting other elements into another crystal's structure, with its cell estimated from like compounds, by learned potentials and a fit to DFT's volumes"}, "ground_state": {"method": "r²SCAN+U", "program": "dft", "energy_above_hull_meV_per_atom": 0}, "notes_on_the_results": {"notes": ["By their coarse meshes of k-points, the list's energies can be several meV off.", "Spins are opposed in half of the Am–Cr pairs at 3.19 Å and in half at 3.33 Å. The pairs that O bridges at over 140° are Cr–O–Cr at 3.84 Å (151°) and 3.87 Å (158°), all opposed; and Am–O–Am at 5.27 to 5.45 Å (159 to 168°), all parallel.", "This is the lowest state found from 37 collinear starts. The list's distances and energies, per Cr or Am atom, are from rougher runs with fewer k-points, on the structure relaxed from parallel spins. With the two compared states relaxed and with the full k-points, this state lies 41 meV per Cr or Am atom below parallel spins. The list leaves out further states, from −36 up.", "The electrons with a U may settle in several states, and this is the lowest that a search found in this cell."]}}